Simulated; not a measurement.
{"formula": "YCuZnAs2", "space_group": "P3m1", "property": "spin–orbit splittings at the band edges", "method": {"name": "r²SCAN with spin–orbit coupling", "program": "dft", "known_error": "In our tests on 11 semiconductors with no atom heavier than tellurium, r²SCAN's split-off energies were typically 5% under the measured ones (in Carrier and Wei, arXiv:cond-mat/0403409), while its gaps are usually too narrow, and its spin splittings have had only one test against measurement (Sakano et al., arXiv:1205.3005)."}, "notes": ["The bands, and so the gap, were made self-consistent with spin–orbit coupling, with no atom moved."], "caution": "Some of these results are doubtful; see the notes after them.", "values": {"r²SCAN_gap_without_the_coupling_eV": 0.2, "r²SCAN_gap_with_the_coupling_eV": 0.13, "valence_top_at": "Γ", "conduction_bottom_at": "L", "valence_split_off_energy_eV": 0.21, "valence_spin_splitting_meV": 0, "valence_spin_splitting_coefficient_α_eV_Å": 0.07, "conduction_spin_splitting_meV": 0, "conduction_spin_splitting_coefficient_α_eV_Å": 0.07}, "structure": {"cell": {"a": 4.092, "c": 6.717}, "sites": [["Y", "1a", 0, 0, 0], ["Cu", "1b", "1/3", "2/3", 0.3427], ["Zn", "1c", "2/3", "1/3", 0.6059], ["As", "1b", "1/3", "2/3", 0.731], ["As", "1c", "2/3", "1/3", 0.2377]], "relaxed_in": "r²SCAN", "starting_structure": "a calculated one from the Materials Project"}, "ground_state": {"method": "r²SCAN", "program": "dft", "energy_above_hull_meV_per_atom": 9, "magnetic_order": "none"}, "notes_on_the_results": {"notes": ["r²SCAN's gap with the coupling, 0.13 eV, is well under HSE06's with spin–orbit coupling, 0.39, which can make the spin splittings many times too large.", "Without the coupling, the valence edge at Γ has three levels within 289 meV. With it, the second pair of levels there lies 103 meV lower than the first, and the third 399 meV lower. That fits one threefold level which the crystal field has split, with a split-off energy of 212 meV, though the levels' orbitals weren't examined.", "Without the coupling, the conduction edge isn't a threefold level that lies clear of the other bands, so it gets no split-off energy.", "Spins at the valence edge: the band's two branches lie within 1 meV of each other. Near Γ they part by 2αk, with a linear coefficient α of 0.07 eV Å along [0 0 1] and next to nothing across it. The two branches carry next to no spin.", "Spins at the conduction edge: the band's two branches lie within 1 meV of each other. Near L they part by 2αk, with a linear coefficient α of 0.07 eV Å along [0 1 0], under 0.05 roughly along [2 1 −2], and next to nothing at right angles to both. The spins mix Rashba's pattern with Dresselhaus's. Their component along any one axis makes up at most 83% of their squared length, with each direction of k weighted by its splitting squared. The points that are equivalent to it, or nearly, have other axes, and over them all the share is 41%. Rashba's pattern makes up 53% of the spins' squared length, with the same weights.", "The remaining notes are on the crystal's structure and ground state.", "In r²SCAN, a gap as narrow as this crystal's is often half the real one, or less."]}, "run_times": {"this_property": ["r²SCAN+SOC single point with band energies (5 atoms, 196 k-points, with a search for the band edges over many further k-points): 11 s on 16 vCPUs (AMD EPYC)."]}}